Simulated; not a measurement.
{"defect": "interstitial O", "place": "3.8 Å into the amorphous Al₂O₃ from interface 1, the Ga face, (0001), of GaN under Al₂O₃", "stack": "Al₂O₃ on GaN(0001)", "series": ["interstitial O in a stack of Al₂O₃ on GaN(0001), by its depth at interface 1, the Ga face, (0001), of GaN under Al₂O₃", "interstitial O beside site 157 in a stack of Al₂O₃ on GaN(0001), and in stacks of the same bonding, by the channel's share of Al"], "model": "The clean cell has 285 atoms and is 11.5 × 11.5 Å in the plane. It repeats 13 Å of GaN and 11 Å of amorphous Al₂O₃, with no vacuum. The cell is a periodic stack of 13 Å of GaN(0001), at its own r²SCAN lattice in the plane, and 11 Å of amorphous Al₂O₃, of about 3.2 g/cm³. The channel's two faces have 14 Ga–O, 12 N–Al, 3 N–H and 1 Ga–H bonds. The film has just enough oxygen to close every shell. The learned potentials NEP89 and PET-MAD melted the film and cooled it over about 110 ps, with restraints that kept the faces' chosen bonds, the layers and a small dipole, and hindered its crystallising. It was chosen from several such quenches for a clean gap and a weak field in the channel, in r²SCAN. r²SCAN made and undid 24 defects in it, to let it settle, and relaxed its atoms and its period. A real interface has many local structures, and this is only one model. The disorder of so small a cell leaves a built-in field of about 0.9 V/nm in the film, in HSE06, which shifts its levels with depth. The Al₂O₃ has partly ordered, following the crystal, with its O in five planes, so it is no true glass, though its band edges are taken as the glass's.", "method": "Plane-wave PAW DFT in our DFT code, with waves that fade out about a cutoff of 510 eV and end at 561, the one k-point (¼, ¼, ¼) and 0.01 eV of Gaussian smearing. The meta-GGA r²SCAN and the screened hybrid HSE06 each relaxed all the atoms, at a fixed lattice. The learned potential PET-MAD, which knows no charge, relaxed 124 starts near this site and proposed 32 forms. Rough neutral single points, and then the relaxed states' orbitals, suggested which charges could be stable with the Fermi level between about -0.5 and 4.8 eV on HSE06's scale below. No charge past ±4 was tried, nor past ±2 in a cell that differs from the clean one only by an O atom or an added H. r²SCAN relaxed the likeliest forms, and some that were built by rule, with the charge +1, 0, −1 or −2. In each charge that it held, it also relaxed any new form among the lowest two that another learned potential found from those forms and 32 or more distortions. That search had two rounds, whose starts and forms are counted together, repeats included. The second had more and other distortions, and handed up to twice as many forms to r²SCAN. In the end each charge's Gaussian was moved across the layers from the defect's centre, by its fitted dipole over that charge and by 4 Å at most. The dipole was fitted again there, and that correction is the one used unless it gave a lower energy. The forms were then ranked again. HSE06 relaxed the lowest of them and further starts, with the charge +1, 0, −1 or −2. Each charge's lowest state was then solved again, in every functional, with a free spin and a search for lower electronic states. A charge counts only if it stays at the defect. Its periodic images are removed by this study's own solution of Komsa and Pasquarello's model, with a Gaussian charge and a fitted dipole between layers of calculated permittivity, lined up at the far atoms. As a check, HSE06 relaxed each state again in a cell of twice the area, without that search. A layer's band edges are calculated apart, in the same functional on a k-mesh, and lined up by the potential at its inner atoms. They are the bulk material's, and lack a thin layer's confinement, though a monolayer's are those of the lone sheet. A crystal's have r²SCAN's shift from spin–orbit coupling, which nothing else has, and a glass's lie in the tails of its bands. No energy has vibrations or temperature.", "known_errors": "Against 10 measured levels of dangling bonds at Si and SiC under SiO₂, HSE06 was 0.58 eV off on average (28% of the gap). That failed our check, as it did no better between like cases than predicting no change. On Si its +1/0 levels were on average 0.31 eV too low (28%), and its 0/−1 levels 0.13 eV too high (12%). On SiC those of a C adatom over a second-layer C, which may not be the measured centre, were 2.01 eV too high (62%). On the hollow site, which was tried afterwards, its +1/0 level was 0.43 eV too low (13%), and its 0/−1 level 0.92 eV too high (28%). Against 46 measured levels of main-group defects in bulk crystals, placed in the middle of such stacks' channels, HSE06 gave a value for 43, and was 0.13 eV off on average (7% of the gap). That missed our marks, but beat predicting no change between like cases. Against 24 measured levels of transition metals placed likewise, HSE06 was 0.18 eV off on average (13% of the gap). That passed our check. Against 9 measured levels in insulators, which are less surely assigned, HSE06 gave a value for 7, and was 0.54 eV off on average (8% of the insulator's calculated gap), mostly too low. That missed our marks, but beat predicting no change between like cases. Against 36 measured valence offsets at insulators, HSE06 was 0.73 eV off on average (36% of their size), mostly too low. That missed our marks, but beat predicting no change between like cases. HSE06's isotropic hyperfine couplings were a median of 22% from 9 measured ones. That missed our marks, but beat predicting no change between like cases. This stack's HSE06 barrier for holes from GaN into amorphous Al₂O₃, at its (0001) face, is 0.65 eV (60%) under the median of 5 laboratories' measurements, which span 1.4 eV. This stack's HSE06 barrier for holes from GaN into amorphous Al₂O₃, at its (000-1) face, is 0.56 eV (28%) under one laboratory's measurement. This stack's HSE06 barrier for electrons from GaN into amorphous Al₂O₃, at its (0001) face, is 0.40 eV (18%) under one laboratory's measurement. A 4×4 k-mesh moved r²SCAN's formation energies of seven defects by up to 0.03 eV (about 1%) in a stack on Si that is 12 Å wide, and a Si vacancy's by 0.18 eV (about 5%) in one of 11 Å. The search for forms had one round unless the method says two, and it can miss a lower one, above all in a glass. After one round, a harder search put some charge over 0.1 eV lower in r²SCAN in 18 of 70 random defects, by 0.55 eV on average (19% of those formation energies) and up to 1.3. After two, a third round did so in 8 of 50 others, by 0.47 eV on average (23% of those formation energies) and up to 1.0. A state with fewer than two unpaired electrons had our DFT code's light search for lower electronic states, and its standard one lowered none of 180 such states. In 139 defects, VASP's r²SCAN levels on the same structures differed by 0.02 eV on average (0.8% of the first layer's HSE06 gap).", "notes": ["In HSE06's charge −2 the stack has rebonded well beyond the defect, and an atom over 5 Å away has moved by over 1 Å. Its energy and levels include that rearrangement.", "In HSE06's charge 0, −1 and −2 the added atom has displaced one of the stack's own, which leaves O154 as the interstitial. The place given is that one's, but the near atoms are centred on the added atom.", "The defect may have further levels in its own layer's wider gap, since a charge whose orbital lies in the bands of GaN can't be kept on it here."], "conventions": "Edges, levels and orbitals count from each functional's own valence edge of GaN, where that layer comes nearest to the defect. A formation energy has the Fermi level there, and exchanges atoms with O₂ molecules. Atoms keep their numbers in the clean stack. The near atoms' places count from the defect's centre, with z across the layers. Each is at its periodic image nearest that, so a bond may cross the cell's edge. An IAO charge is an atom's charge in our DFT code's intrinsic atomic orbitals. A distortion includes any shift of whole layers against each other, which so small a cell can exaggerate.", "band_edges_eV": {"HSE06": {"GaN": {"valence": 0.0, "conduction": 3.21}, "amorphous Al₂O₃": {"valence": -0.54, "conduction": 4.9}}, "HISS": {"GaN": {"valence": 0.0, "conduction": 4.06}, "amorphous Al₂O₃": {"valence": -0.78, "conduction": 5.73}}, "TASK": {"GaN": {"valence": 0.0, "conduction": 3.11}, "amorphous Al₂O₃": {"valence": -0.39, "conduction": 5.73}}, "r²SCAN": {"GaN": {"valence": 0.0, "conduction": 2.36}, "amorphous Al₂O₃": {"valence": -0.26, "conduction": 4.11}}, "G₀W₀ from HSE06, in the bulk crystal, on HSE06's scale, with no like correction to the defect's levels": {"known_error": "G₀W₀'s edges aren't shown to be better than the hybrids'. It has no vertex terms or vibrations, its gap of Si is 1.41 eV, or 26% over the 1.12 measured at room temperature, and a start from r²SCAN made seven crystals' gaps 6 to 15% narrower.", "GaN": {"valence": -0.8, "conduction": 3.11}}}, "lowest held charges as the Fermi level rises through the gap of GaN": {"HSE06": ["0", "−2"], "HISS": ["0", "−2"], "TASK": ["0", "−2"], "r²SCAN": ["0", "−2"]}, "charge_transition_levels": [{"charges": "0/−1", "eV": {"HSE06": 1.36, "HISS": 1.77, "TASK": 0.58, "r²SCAN": 0.58}, "against GaN": {"in the gap": ["HSE06", "HISS", "TASK", "r²SCAN"]}, "in_HSE06": {"both_charges_can_be_the_lowest": false, "note": "The two charges differ in their bonds, so the distortion and any relaxation energy include that rebonding, which may have a barrier.", "from the edges of GaN, eV": {"over_valence": 1.36, "under_conduction": 1.85}, "from the edges of amorphous Al₂O₃, eV": {"over_valence": 1.9, "under_conduction": 3.54}, "eV in a cell of twice the area": 1.34}}, {"charges": "0/−2", "eV": {"HSE06": 1.09, "HISS": 1.41, "TASK": 0.41, "r²SCAN": 0.49}, "against GaN": {"in the gap": ["HSE06", "HISS", "TASK", "r²SCAN"]}, "in_HSE06": {"both_charges_can_be_the_lowest": true, "note": "The two charges differ in their bonds, so the distortion and any relaxation energy include that rebonding, which may have a barrier.", "from the edges of GaN, eV": {"over_valence": 1.09, "under_conduction": 2.12}, "from the edges of amorphous Al₂O₃, eV": {"over_valence": 1.63, "under_conduction": 3.81}, "eV in a cell of twice the area": 1.04}}, {"charges": "−1/−2", "eV": {"HSE06": 0.82, "HISS": 1.04, "TASK": 0.23, "r²SCAN": 0.41}, "against GaN": {"in the gap": ["HSE06", "HISS", "TASK", "r²SCAN"]}, "in_HSE06": {"both_charges_can_be_the_lowest": false, "mass_weighted_distortion_angstrom_root_u": 8.4, "note": "The two charges differ in their bonds, so the distortion and any relaxation energy include that rebonding, which may have a barrier.", "note_on_the_distortion": "Its largest move is O281's, about 6 Å from the defect, and may be a rearrangement of the stack's own. The atoms within 5 Å of the defect give 4.4 Å√u.", "from the edges of GaN, eV": {"over_valence": 0.82, "under_conduction": 2.39}, "from the edges of amorphous Al₂O₃, eV": {"over_valence": 1.36, "under_conduction": 4.08}, "at the fixed atoms of charge −1": {"vertical_level_eV": 3.26, "relaxation_energy_eV": 2.44}, "eV in a cell of twice the area": 0.74}}], "U = E(q+1) + E(q−1) − 2E(q), in eV, by q": {"−1": {"HSE06": -0.54, "HISS": -0.73, "TASK": -0.35, "r²SCAN": -0.17}}, "charge_states": [{"charge": "0", "formation_energy_eV": {"HSE06": 0.64, "HISS": 0.62, "r²SCAN": 0.5}, "in_HSE06": {"net_spin_moment_mu_B": 0, "atoms": [{"atom": "O286", "bonds_angstrom": {"Al276": 1.81, "Ga139": 1.93, "Al275": 1.946}, "bond_angles_degrees": [110.8, 122.0, 127.0], "iao_charge": -0.82}, {"atom": "Ga139", "bonds_angstrom": {"O286": 1.93, "N124": 1.948, "N134": 1.953, "N125": 1.966}, "bond_angles_degrees": [104.8, 105.3, 107.0, 108.0, 110.4, 121.1], "iao_charge": 0.94, "iao_charge_in_the_clean_stack": 0.94}, {"atom": "O154", "bonds_angstrom": {"O217": 1.45, "Al178": 1.955, "Al276": 1.963}, "bond_angles_degrees": [103.0, 105.3, 135.5], "iao_charge": -0.43, "iao_charge_in_the_clean_stack": -0.82}, {"atom": "Al275", "bonds_angstrom": {"O151": 1.883, "O165": 1.906, "O176": 1.916, "O286": 1.946, "O197": 2.021, "O267": 2.26}, "iao_charge": 1.29, "iao_charge_in_the_clean_stack": 1.28}, {"atom": "O177", "bonds_angstrom": {"Al214": 1.787, "Al255": 1.919, "Al174": 2.043}, "bond_angles_degrees": [89.4, 128.0, 142.0], "iao_charge": -0.88, "iao_charge_in_the_clean_stack": -0.92}, {"atom": "Al200", "bonds_angstrom": {"O162": 1.794, "O278": 1.832, "O157": 1.867, "O161": 1.912, "O232": 1.932}, "iao_charge": 1.31, "iao_charge_in_the_clean_stack": 1.29}], "new_bonds_angstrom": {"Ga139–O286": 1.93, "O154–Al178": 1.96, "O154–O217": 1.45, "O155–Al228": 2.25, "Al174–O177": 2.04, "Al275–O286": 1.95, "Al276–O286": 1.81}, "broken_bonds_angstrom": {"Ga139–O154": 4.71, "O154–Al275": 3.12, "O177–Al200": 2.68}, "largest_move_of_a_host_atom_angstrom": {"within 5 Å": 2.78, "beyond": 0.52}, "included_correction_for_periodic_images_eV": 0.0, "near_atoms_angstrom": {"O286": [0.0, 0.0, 0.0], "Al276": [0.63, -1.44, 0.9], "Ga139": [0.14, 0.33, -1.9], "Al275": [-1.1, 1.36, 0.86], "O197": [0.49, 1.79, 2.03], "O154": [0.37, -0.69, 2.7], "O165": [-2.63, 1.06, -0.23], "O151": [-0.47, 2.86, -0.09], "O153": [0.8, -2.78, -0.33], "O267": [-2.17, -0.33, 1.92], "N134": [-1.61, -0.16, -2.62], "N124": [1.51, -0.86, -2.59], "O164": [-2.67, -1.81, -0.03], "O234": [-0.53, -2.76, 1.61], "O206": [2.32, -1.82, 1.44], "N125": [0.6, 2.11, -2.59], "Ga149": [-2.14, -1.9, -1.88], "Al178": [0.78, 1.01, 3.58], "O176": [-2.26, 2.31, 2.05], "O157": [3.82, -0.36, -0.24], "O217": [0.92, -1.71, 3.56], "Al214": [3.93, -1.86, 0.7], "Al174": [2.79, -1.44, 3.11], "O278": [4.08, 1.59, 1.76], "O161": [-5.1, -0.51, -0.27], "O232": [-4.81, 0.67, 1.75], "Al200": [5.14, 0.69, 0.56], "O177": [4.64, -1.33, 2.26], "O162": [5.16, 2.24, -0.33], "Al255": [-5.22, -0.64, 3.03]}}, "change of HSE06's formation energy in a cell of twice the area, eV": 0.0, "higher_forms_without_the_electronic_search": {"r²SCAN": [{"eV_higher": 0.28, "net_spin_moment_mu_B": 0, "new_bonds_angstrom": {"Ga139–O286": 1.91, "O154–Al178": 1.89, "O154–O197": 1.5, "Al275–O286": 2.01, "Al276–O286": 1.77}, "broken_bonds_angstrom": {"Ga139–O154": 4.05, "O154–Al276": 2.82, "O197–Al275": 2.91}}, {"eV_higher": 0.55, "net_spin_moment_mu_B": 0, "new_bonds_angstrom": {"Ga139–O286": 1.85, "O154–O267": 1.45, "Al275–O286": 2.0, "Al276–O286": 1.82}, "broken_bonds_angstrom": {"Ga139–O154": 3.97, "O267–Al275": 2.7}}, {"eV_higher": 0.69, "net_spin_moment_mu_B": 0, "new_bonds_angstrom": {"Ga139–O286": 1.93, "O154–O286": 1.51, "Al276–O286": 1.93}, "broken_bonds_angstrom": {"Ga139–O154": 2.88}}, {"eV_higher": 0.78, "net_spin_moment_mu_B": 0, "new_bonds_angstrom": {"O154–O286": 1.47, "O217–Al276": 2.07, "Al276–O286": 1.76}, "broken_bonds_angstrom": {"O154–Al276": 2.64}}, {"eV_higher": 0.9, "net_spin_moment_mu_B": 0, "new_bonds_angstrom": {"Ga139–O286": 1.93, "O154–O286": 1.47, "O155–Al213": 2.06, "Al196–O225": 2.03, "Al275–O286": 1.95}, "broken_bonds_angstrom": {"Ga139–O154": 2.38, "O154–Al275": 2.96, "Al196–O234": 2.74}}, {"eV_higher": 0.97, "net_spin_moment_mu_B": 0, "new_bonds_angstrom": {"Ga142–O286": 1.9, "O157–Al276": 2.15, "O157–O286": 1.49, "Al200–O286": 1.94, "Al214–O238": 1.92}, "broken_bonds_angstrom": {"Ga142–O157": 2.3, "O157–Al200": 3.0, "O238–Al279": 2.45}}, {"eV_higher": 1.22, "net_spin_moment_mu_B": 0, "new_bonds_angstrom": {"Ga143–O286": 1.87, "O158–O286": 1.49, "Al228–O286": 2.01}, "broken_bonds_angstrom": {"Ga143–O158": 2.75}}, {"eV_higher": 2.08, "net_spin_moment_mu_B": 0, "new_bonds_angstrom": {"O154–Al178": 2.07, "O154–O286": 1.59, "Al275–O286": 1.9, "Al276–O286": 1.87}, "broken_bonds_angstrom": {"Ga139–O154": 4.5, "O154–Al275": 2.6, "O267–Al275": 2.51}}]}}, {"charge": "−1", "formation_energy_eV": {"HSE06": 2.0, "HISS": 2.39, "r²SCAN": 1.08}, "in_HSE06": {"net_spin_moment_mu_B": 1, "atoms": [{"atom": "O286", "bonds_angstrom": {"Al276": 1.831, "Ga139": 1.916, "Al275": 1.929}, "bond_angles_degrees": [111.2, 119.2, 129.2], "iao_charge": -0.81}, {"atom": "O154", "bonds_angstrom": {"Al276": 1.841, "Al178": 1.868, "Al174": 2.205}, "bond_angles_degrees": [89.2, 91.3, 146.0], "iao_charge": -0.66, "iao_charge_in_the_clean_stack": -0.82}, {"atom": "O217", "bonds_angstrom": {"Al209": 1.711, "Al174": 1.739}, "bond_angles_degrees": [123.9], "iao_charge": -0.74, "iao_charge_in_the_clean_stack": -0.94}, {"atom": "Ga139", "bonds_angstrom": {"O286": 1.916, "N124": 1.947, "N134": 1.955, "N125": 1.968}, "bond_angles_degrees": [105.5, 105.8, 107.7, 108.2, 109.5, 120.0], "iao_charge": 0.94, "iao_charge_in_the_clean_stack": 0.94}, {"atom": "Al275", "bonds_angstrom": {"O151": 1.875, "O176": 1.907, "O165": 1.911, "O286": 1.929, "O197": 2.029}, "iao_charge": 1.3, "iao_charge_in_the_clean_stack": 1.28}], "new_bonds_angstrom": {"Ga139–O286": 1.92, "O154–Al174": 2.21, "O154–Al178": 1.87, "Al275–O286": 1.93, "Al276–O286": 1.83}, "broken_bonds_angstrom": {"Ga139–O154": 4.57, "O154–Al275": 2.95}, "largest_move_of_a_host_atom_angstrom": {"within 5 Å": 2.63, "beyond": 0.24}, "hirshfeld_spins": {"O154": 0.51, "O217": 0.39}, "hyperfine_couplings_MHz": [{"atom": "O154", "isotope": "O-17", "isotropic": -84.4, "principal_values": [-268.4, 7.2, 8.0]}, {"atom": "O217", "isotope": "O-17", "isotropic": -58.5, "principal_values": [-201.9, 12.4, 14.0]}, {"atom": "O197", "isotope": "O-17", "isotropic": -14.2, "principal_values": [-26.6, -8.1, -7.9]}, {"atom": "Al209", "isotope": "Al-27", "isotropic": -16.2, "principal_values": [-18.0, -16.3, -14.3]}], "localised_orbitals": [{"eV": 2.72, "spin": "down", "filling": 0.0, "share_on_the_near_atoms": 0.55, "largest_shares": {"O154": 0.47, "O217": 0.37}}], "included_correction_for_periodic_images_eV": 0.11, "near_atoms_angstrom": {"O286": [0.03, 0.04, -0.02], "Al276": [0.62, -1.39, 0.97], "Al275": [-1.03, 1.4, 0.84], "Ga139": [0.15, 0.34, -1.9], "O154": [0.38, -0.52, 2.57], "O165": [-2.56, 1.08, -0.26], "O197": [0.52, 1.9, 2.05], "O153": [0.83, -2.73, -0.28], "O151": [-0.42, 2.9, -0.1], "O267": [-2.2, -0.35, 1.92], "N134": [-1.59, -0.16, -2.63], "N124": [1.51, -0.86, -2.61], "O164": [-2.64, -1.8, -0.05], "O234": [-0.54, -2.74, 1.66], "O206": [2.3, -1.86, 1.62], "N125": [0.62, 2.12, -2.59], "Ga149": [-2.12, -1.89, -1.88], "Al178": [0.74, 1.02, 3.57], "O176": [-2.22, 2.31, 2.02], "Al174": [2.2, -1.5, 3.34], "O217": [0.69, -1.95, 4.09], "Al209": [-0.41, -3.07, 3.42]}}, "change of HSE06's formation energy in a cell of twice the area, eV": -0.03, "higher_forms_without_the_electronic_search": {"HSE06": [{"eV_higher": 0.21, "net_spin_moment_mu_B": 1, "new_bonds_angstrom": {"Ga139–O286": 1.85, "O154–Al178": 1.87, "Al275–O286": 1.92, "Al276–O286": 1.8}, "broken_bonds_angstrom": {"Ga139–O154": 4.09, "O197–Al275": 3.04}}], "r²SCAN": [{"eV_higher": 0.15, "net_spin_moment_mu_B": 1, "new_bonds_angstrom": {"Ga139–O286": 1.85, "O154–Al178": 1.88, "Al275–O286": 1.93, "Al276–O286": 1.8}, "broken_bonds_angstrom": {"Ga139–O154": 4.1, "O197–Al275": 3.07}}, {"eV_higher": 0.96, "net_spin_moment_mu_B": 1, "new_bonds_angstrom": {"O155–Al228": 2.24, "Al174–O286": 1.77, "O206–Al283": 1.78, "Al214–O286": 1.95, "Al276–O286": 1.74}, "broken_bonds_angstrom": {"Al174–O206": 2.58, "O206–Al276": 3.44}}, {"eV_higher": 1.15, "net_spin_moment_mu_B": 1, "new_bonds_angstrom": {"Ga139–O286": 1.87, "O154–Al178": 1.84, "Al275–O286": 1.9, "Al276–O286": 1.86}, "broken_bonds_angstrom": {"Ga139–O154": 4.31, "O151–Al275": 2.84, "O165–Al275": 2.35}}]}}, {"charge": "−2", "formation_energy_eV": {"HSE06": 2.82, "HISS": 3.43, "r²SCAN": 1.49}, "in_HSE06": {"net_spin_moment_mu_B": 0, "atoms": [{"atom": "O286", "bonds_angstrom": {"Al276": 1.862, "Ga139": 1.898, "Al275": 1.952}, "bond_angles_degrees": [109.7, 120.4, 129.8], "iao_charge": -0.81}, {"atom": "Ga139", "bonds_angstrom": {"O286": 1.898, "N124": 1.946, "N134": 1.955, "N125": 1.973}, "bond_angles_degrees": [104.5, 105.7, 107.6, 108.1, 109.8, 120.9], "iao_charge": 0.93, "iao_charge_in_the_clean_stack": 0.94}, {"atom": "O154", "bonds_angstrom": {"Al178": 1.711, "Al276": 1.758, "Al174": 1.947}, "bond_angles_degrees": [94.8, 98.8, 137.8], "iao_charge": -0.94, "iao_charge_in_the_clean_stack": -0.82}, {"atom": "Al275", "bonds_angstrom": {"O151": 1.874, "O165": 1.877, "O176": 1.917, "O286": 1.952, "O197": 1.964}, "iao_charge": 1.3, "iao_charge_in_the_clean_stack": 1.28}, {"atom": "Al178", "bonds_angstrom": {"O197": 1.71, "O154": 1.711, "O170": 1.783, "O207": 1.844}, "bond_angles_degrees": [88.3, 101.1, 102.0, 107.7, 120.2, 128.0], "iao_charge": 1.38, "iao_charge_in_the_clean_stack": 1.37}, {"atom": "O281", "bonds_angstrom": {"Al248": 1.744, "Al273": 1.785, "Al194": 1.915}, "bond_angles_degrees": [100.8, 103.2, 135.6], "iao_charge": -0.93, "iao_charge_in_the_clean_stack": -0.9}, {"atom": "Al220", "bonds_angstrom": {"O242": 1.788, "O254": 1.815, "N5": 1.893, "O269": 1.902}, "bond_angles_degrees": [95.9, 102.3, 103.1, 110.2, 119.5, 123.7], "iao_charge": 1.29, "iao_charge_in_the_clean_stack": 1.26}, {"atom": "O282", "bonds_angstrom": {"Al240": 1.752, "Al273": 1.802, "Al195": 1.84}, "bond_angles_degrees": [99.0, 115.5, 134.5], "iao_charge": -0.91, "iao_charge_in_the_clean_stack": -0.88}], "new_bonds_angstrom": {"Ga139–O286": 1.9, "O154–Al174": 1.95, "O154–Al178": 1.71, "Al194–O281": 1.91, "Al195–O217": 2.02, "Al226–O260": 2.15, "Al275–O286": 1.95, "Al276–O286": 1.86}, "broken_bonds_angstrom": {"Ga139–O154": 4.58, "O154–Al275": 3.12, "Al178–O281": 3.19, "Al220–O282": 2.68, "O267–Al275": 2.42}, "largest_move_of_a_host_atom_angstrom": {"within 5 Å": 2.64, "beyond": 1.05}, "included_correction_for_periodic_images_eV": 0.41, "near_atoms_angstrom": {"O286": [-0.02, 0.01, -0.06], "Al276": [0.59, -1.43, 0.96], "Al275": [-1.1, 1.41, 0.76], "Ga139": [0.13, 0.33, -1.93], "O154": [0.36, -0.69, 2.54], "O197": [0.42, 1.89, 1.91], "O165": [-2.62, 1.05, -0.28], "O153": [0.81, -2.77, -0.27], "O151": [-0.49, 2.93, -0.16], "O267": [-2.26, -0.36, 1.93], "N134": [-1.61, -0.16, -2.65], "N124": [1.5, -0.88, -2.62], "O164": [-2.66, -1.82, -0.04], "O234": [-0.55, -2.83, 1.7], "O206": [2.25, -1.9, 1.71], "Al178": [0.53, 0.85, 3.26], "Ga149": [-2.14, -1.89, -1.87], "N125": [0.6, 2.12, -2.61], "O176": [-2.29, 2.3, 1.97], "Al174": [1.88, -1.48, 3.46], "O170": [-1.0, 0.98, 4.17], "O207": [2.18, 0.31, 3.88], "Al240": [-1.33, 1.38, 5.88], "Al195": [-0.23, -1.42, 6.32], "O281": [1.76, 2.16, 5.89], "O282": [-0.05, 0.4, 6.56], "Al273": [1.75, 0.51, 6.57], "Al248": [0.9, 3.64, 6.2], "Al194": [3.59, 2.65, 6.17], "O242": [1.73, 0.8, 8.39], "O269": [-1.47, 1.35, 8.53], "O254": [0.89, 3.49, 8.16], "Al220": [0.34, 1.87, 8.76], "N5": [0.31, 1.85, 10.65]}}, "change of HSE06's formation energy in a cell of twice the area, eV": -0.12, "higher_forms_without_the_electronic_search": {"r²SCAN": [{"eV_higher": 0.2, "net_spin_moment_mu_B": 0, "new_bonds_angstrom": {"Ga139–O286": 1.82, "O154–Al178": 1.72, "Al194–O281": 1.93, "Al214–O238": 2.08, "O215–Al222": 2.29, "Al275–O286": 1.95, "Al276–O286": 1.82}, "broken_bonds_angstrom": {"Ga139–O154": 4.0, "Al178–O281": 3.02, "O197–Al275": 3.33, "Al220–O282": 2.56, "O238–Al279": 2.34}}, {"eV_higher": 0.45, "net_spin_moment_mu_B": 0, "new_bonds_angstrom": {"Al174–O286": 1.88, "Al178–O286": 1.77, "Al194–O281": 1.91, "Al195–O217": 2.19, "O206–Al283": 1.94, "O215–Al222": 2.25, "Al276–O286": 1.7}, "broken_bonds_angstrom": {"Al178–O281": 3.34, "O206–Al276": 3.28, "Al220–O282": 2.58}}, {"eV_higher": 2.17, "net_spin_moment_mu_B": 0, "new_bonds_angstrom": {"Ga139–O286": 1.96, "Ga142–O286": 1.95, "Al214–O238": 2.01, "Al276–O286": 1.79}, "broken_bonds_angstrom": {"O234–Al276": 2.94, "O238–Al279": 2.54}}, {"eV_higher": 2.56, "net_spin_moment_mu_B": 0, "new_bonds_angstrom": {"Ga139–O286": 1.89, "Ga142–O286": 1.93, "Ga143–O286": 1.92}}]}}], "to_add_to_HSE06's_formation_energies_eV": {"with O from amorphous Al₂O₃ that is in equilibrium with the element Al": 5.0}, "charges_tried_and_not_held": {"HSE06": {"+1": "a hole lay in the stack's own filled states, wholly or in part"}, "r²SCAN": {"+1": "a hole lay in the stack's own filled states, wholly or in part"}}, "agreement_of_the_functionals": {"formation_energies_of_one_sign": "3 of 3"}, "run_times": ["r²SCAN relaxation in our DFT code, 26 runs (285 to 286 atoms): 92 to 1,317 s each on 16 vCPUs (AMD EPYC, AMD EPYC 9755, Intel Xeon, Intel Xeon 6975P-C).", "search of the defect's forms with the learned potential PET-MAD, 2 runs (286 atoms): 862 to 1,090 s each on 16 vCPUs (AMD EPYC).", "r²SCAN single point with a search for lower states in our DFT code, 4 runs (285 to 286 atoms): 141 to 546 s each on 16 vCPUs (AMD EPYC, Intel Xeon).", "r²SCAN rough single points on the proposed forms in our DFT code, 8 runs (286 atoms): 124 to 434 s each on 16 vCPUs (AMD EPYC, Intel Xeon).", "relaxations with a learned potential, and not DFT, 6 runs (286 atoms): 9 to 19 s each on one shared H100.", "r²SCAN relaxation in our DFT code, 4 runs (285 to 286 atoms): 18 to 32 s each on one H100.", "HSE06 relaxation in our DFT code (285 atoms): 342 s on 16 vCPUs (AMD EPYC).", "HSE06 single point with a search for lower states in our DFT code (285 atoms): 611 s on 32 vCPUs (AMD EPYC).", "HSE06 relaxation in our DFT code, 8 runs (286 to 571 atoms): 18 to 105 s each on one H100.", "HSE06 single point with a search for lower states in our DFT code, 4 runs (286 atoms): 39 to 46 s each on one H100.", "HISS single point with a search for lower states in our DFT code, 3 runs (286 atoms): 54 to 66 s each on one H100.", "HISS single point with a search for lower states in our DFT code (285 atoms): 607 s on 32 vCPUs (AMD EPYC).", "TASK single point with a search for lower states in our DFT code, 3 runs (286 atoms): 13 to 16 s each on one H100.", "TASK single point with a search for lower states in our DFT code (285 atoms): 132 s on 16 vCPUs (AMD EPYC).", "HSE06 relaxation in our DFT code (570 atoms): 684 s on 60 vCPUs (Intel Xeon)."]}